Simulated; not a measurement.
{"formula": "BaSrV4N8", "space_group": "P-31m", "property": "infrared spectrum", "method": {"name": "r²SCAN, from the harmonic vibrations at Γ and the Born charges", "program": "dft", "known_error": "In our tests of r²SCAN on 200 measured infrared and Raman lines of 41 crystals, half of the frequencies were within 1.6% and nine in ten within 7%, soft ones worst, but no intensity was compared with a measurement."}, "notes": ["By symmetry, the optical modes are 3A1g + 6Eg, seen in Raman spectra alone; 5A2u + 7Eu, seen in infrared spectra alone; and 2A1u + 3A2g, seen in neither.", "Only a few kinds of bond are examined in naming a mode's motion, so it may also stretch others.", "The lines are at their harmonic, transverse frequencies. Stability away from Γ wasn't calculated. Intensities are areas, averaged over directions and for a mole of the formula as it's written. A relative one has the largest as 100, and is null where symmetry forbids the line. Brackets give the direction of the field that is absorbed. Only the main shares of the kinetic energy are given.", "The remaining notes are on the crystal's structure and ground state.", "The gap in r²SCAN is typically 20 to 30% too narrow, by our tests."], "structure": {"cell": {"a": 5.441, "c": 8.06}, "sites": [["Ba", "1a", 0, 0, 0], ["Sr", "1b", 0, 0, 0.5], ["V", "4h", "1/3", "2/3", 0.2211], ["N", "2c", "1/3", "2/3", 0], ["N", "6k", 0.3668, 0, 0.2833]], "relaxed_in": "r²SCAN", "starting_structure": "a calculated one, made by putting other elements into a structure from the Materials Project or the Crystallography Open Database and relaxing it with the learned potential PET-OMat"}, "values": {"infrared_active_lines": 12, "strongest_line_cm-1": 665, "its_intensity_km_per_mol": 18375, "total_intensity_km_per_mol": 32144, "highest_polar_longitudinal_frequency_cm-1": 1035, "lines": [{"frequency_cm-1": 93, "symmetry": "Eu (⊥ c)", "relative_intensity": 0, "raman_active": false, "kinetic_energy": "Ba 57%, Sr 40%"}, {"frequency_cm-1": 117, "symmetry": "A2u (∥ c)", "relative_intensity": 0, "raman_active": false, "kinetic_energy": "Ba 72%, V 17%"}, {"frequency_cm-1": 124, "symmetry": "Eg", "relative_intensity": null, "raman_active": true, "kinetic_energy": "V 56%, N 44%"}, {"frequency_cm-1": 125, "symmetry": "Eu (⊥ c)", "relative_intensity": 3, "raman_active": false, "kinetic_energy": "Sr 42%, V 22%, N 19%"}, {"frequency_cm-1": 157, "symmetry": "A2u (∥ c)", "relative_intensity": 2, "raman_active": false, "kinetic_energy": "Sr 83%"}, {"frequency_cm-1": 224, "symmetry": "Eg", "relative_intensity": null, "raman_active": true, "kinetic_energy": "N 73%, V 27%"}, {"frequency_cm-1": 227, "symmetry": "A2g", "relative_intensity": null, "raman_active": false, "kinetic_energy": "V 85%, N 15%"}, {"frequency_cm-1": 242, "symmetry": "Eu (⊥ c)", "relative_intensity": 0, "raman_active": false, "kinetic_energy": "N 95%"}, {"frequency_cm-1": 285, "symmetry": "A1g", "relative_intensity": null, "raman_active": true, "kinetic_energy": "N 77%, V 23%"}, {"frequency_cm-1": 305, "symmetry": "A2u (∥ c)", "relative_intensity": 0, "raman_active": false, "kinetic_energy": "N 88%"}, {"frequency_cm-1": 342, "symmetry": "Eu (⊥ c)", "relative_intensity": 0, "raman_active": false, "kinetic_energy": "N 56%, V 44%"}, {"frequency_cm-1": 348, "symmetry": "Eg", "relative_intensity": null, "raman_active": true, "kinetic_energy": "N 68%, V 32%"}, {"frequency_cm-1": 377, "symmetry": "Eu (⊥ c)", "relative_intensity": 0, "raman_active": false, "kinetic_energy": "N 71%, V 28%"}, {"frequency_cm-1": 411, "symmetry": "A1g", "relative_intensity": null, "raman_active": true, "kinetic_energy": "V 50%, N 50%"}, {"frequency_cm-1": 429, "symmetry": "Eg", "relative_intensity": null, "raman_active": true, "kinetic_energy": "N 77%, V 23%"}, {"frequency_cm-1": 439, "symmetry": "A1u", "relative_intensity": null, "raman_active": false, "kinetic_energy": "V 97%"}, {"frequency_cm-1": 567, "symmetry": "A2u (∥ c)", "relative_intensity": 9, "raman_active": false, "kinetic_energy": "N 85%, V 15%"}, {"frequency_cm-1": 579, "symmetry": "A2g", "relative_intensity": null, "raman_active": false, "kinetic_energy": "N 85%", "motion": "stretches V–N"}, {"frequency_cm-1": 616, "symmetry": "Eg", "relative_intensity": null, "raman_active": true, "kinetic_energy": "N 73%, V 27%", "motion": "stretches V–N"}, {"frequency_cm-1": 621, "symmetry": "Eu (⊥ c)", "relative_intensity": 51, "raman_active": false, "kinetic_energy": "N 71%, V 29%", "motion": "stretches V–N"}, {"frequency_cm-1": 657, "symmetry": "A1g", "relative_intensity": null, "raman_active": true, "kinetic_energy": "N 73%, V 27%"}, {"frequency_cm-1": 665, "symmetry": "Eu (⊥ c)", "relative_intensity": 100, "raman_active": false, "kinetic_energy": "N 66%, V 34%", "motion": "stretches V–N"}, {"frequency_cm-1": 675, "symmetry": "Eg", "relative_intensity": null, "raman_active": true, "kinetic_energy": "N 66%, V 34%", "motion": "stretches V–N"}, {"frequency_cm-1": 901, "symmetry": "A1u", "relative_intensity": null, "raman_active": false, "kinetic_energy": "N 97%", "motion": "stretches V–N"}, {"frequency_cm-1": 968, "symmetry": "A2g", "relative_intensity": null, "raman_active": false, "kinetic_energy": "N 99%", "motion": "stretches V–N"}, {"frequency_cm-1": 991, "symmetry": "A2u (∥ c)", "relative_intensity": 10, "raman_active": false, "kinetic_energy": "N 90%", "motion": "stretches V–N"}]}, "ground_state": {"method": "r²SCAN", "program": "dft", "energy_above_hull_meV_per_atom": 0, "magnetic_order": "none"}, "notes_on_the_results": {"notes": ["The Born charges, as means over directions and each element's atoms, are 2.48 for Ba, 3.25 for Sr, 4.68 for V and −3.05 for N. A line's dipole needn't follow from the mean Born charges, since their principal values run from 0.78 to 3.32 for Ba, from 2.49 to 4.79 for Sr, from 2.76 to 5.63 for V and from −7.17 to −1.05 for N."]}, "run_times": {"this_property": ["r²SCAN DFPT Γ-point phonons, permittivity and Born charges with their ground state (14 atoms, 81 k-points, further k-points of its own for the field's response): 1.9 min on 4 vCPUs (AMD EPYC)."]}}